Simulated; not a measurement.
{"formula": "Ca5Mg4Rh4", "space_group": "I4/m", "property": "optical response and colour of a metal", "method": {"name": "r²SCAN", "program": "dft", "known_error": "In our tests on 21 metals, its reflectance near 633 nm missed the measured one by 4 percentage points in the median, but by 19 to 28 in copper, TiN and AuAl₂, and in an earlier test by 38 in VN."}, "notes": ["The spectrum is that of independent particles, without local fields or spin–orbit coupling. The free electrons' damping isn't calculated, but taken as 0.1 eV. The transitions between bands are smeared by 0.1 eV, and their lifetimes, which would smooth peaks and dips, are left out.", "A reflectance is a flat surface's at normal incidence, and the colour is that of its mirror reflection in daylight. They and ε are means over polarisations. The film is free-standing and has that mean ε, and the sunlight is AM1.5G. The sphere is far smaller than the wavelength, and a value for a range is a mean over photon energy.", "The lowest plasmon is taken as the first energy at which ε₁ rises through zero with an ε₂ under 2, or under 5 if that zero is sharp. The strongest peak of energy loss can lie far higher."], "structure": {"cell": {"a": 11.67, "c": 4.235}, "sites": [["Ca", "2a", 0, 0, 0], ["Ca", "8h", 0.2931, 0.3676, 0], ["Mg", "8h", 0.1109, 0.5806, 0], ["Rh", "8h", 0.0533, 0.2533, 0]], "relaxed_in": "r²SCAN", "starting_structure": "a calculated one from the Alexandria database"}, "values": {"unscreened_plasma_energy_of_free_electrons_eV": 3.03, "least_unscreened_plasma_energy_over_polarisations_eV": 2.89, "polarisation_of_plasmon_and_onset": "along c", "lowest_plasmon_eV": 6.43, "interband_onset_eV": null, "reflectance_percent": {"450 nm": 56, "550 nm": 57, "633 nm": 59, "650 nm": 59}, "permittivity_at_633_nm": {"ε1": -6.1, "ε2": 17}, "interband_ε2": {"0.5 eV": 66, "0.75 eV": 57, "1 eV": 36, "1.25 eV": 26, "1.5 eV": 22, "2 eV": 16, "3 eV": 9.0, "5 eV": 2.8}, "plasmonic_quality_−ε1/ε2_at_633_nm": 0.37, "colour_CIELAB": {"L*": 80, "a*": 1, "b*": 1, "C*": 2}, "sunlight_absorbed_by_an_opaque_piece_percent": 38, "daylight_through_a_10_nm_film_percent": 29, "width_of_hyperbolic_range_eV": 0.0, "absorption_of_a_small_sphere_in_water_um2_per_um3": {"400 to 700 nm": 22, "700 to 1350 nm": 5.8}, "mean_interband_ε2_from_800_to_2500_nm": 39}, "ground_state": {"method": "r²SCAN", "program": "dft", "energy_above_hull_meV_per_atom": 39, "magnetic_order": "none"}, "notes_on_the_results": {"notes": ["The free electrons' plasma energy is 3.03 eV (2.9 across c and 3.3 along c). The plasmon is given for light polarised along c, where the crystal conducts best. With the transitions between bands, the lowest plasmon lies at 6.43 eV, where that polarisation's ε₁ rises through zero and ε₂, with the free electrons' part, is 1.8. By axis, the lowest plasmons are: none under 8 eV (a zero at 0.49 eV is too damped) across c and 6.43 eV along c.", "For light polarised along c, the ε₂ of the transitions between bands is already over 1 at 0.3 eV, the lowest energy that is looked at, so no onset is given. A clear window, in which it stays under 1 just above the plasmon, is looked for only where the plasmon lies under 5 eV.", "Between 0.5 and 5 eV, a small sphere of it in water absorbs with its most prominent peak at 4.76 eV, where its cross-section for each volume is 157 μm² per μm³ and ε is −2.4 + 2.5i for the polarisation that absorbs most. The sphere's plasmon needs ε₁ near −3.5 and a small ε₂.", "From 6.44 eV to 6.68 eV, ε₁ is negative for one polarisation and positive for another, and that is the widest of several such stretches. But to count as hyperbolic it has to be larger in size than ε₂ in both, and no such range is 0.05 eV wide. Within that stretch it comes nearest at 6.56 eV, where ε is −0.80 + 2.3i across c and 0.24 + 2.2i along c."]}, "run_times": {"this_property": ["r²SCAN single point with independent-particle optics (13 atoms, 320 k-points, 80-point k-mesh for the optics, 208 bands, k·p interpolation between the k-points): 41 s on 16 vCPUs (AMD EPYC)."]}}